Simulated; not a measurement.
{"formula": "La2FeGeO6", "space_group": "P-1", "property": "electronic permittivity and Born charges", "method": {"name": "HSE06 perturbation theory, with the ions held, on the structure from r²SCAN+U (U = 2.5 eV on Fe), in its magnetic order", "program": "dft", "known_error": "In our tests of HSE06 on 15 magnetic insulators, beside four in which it gave no value or didn't finish, the electronic permittivity was typically 6% from the measured one, and no crystal's mean error was much over 10%, except in two compounds of Eu, whose values were 20 and 51% too high."}, "notes": ["The indices and the reflectance, at normal incidence, hold well below the gap and above the vibrations, and the polarisability is by Clausius and Mossotti's relation. A single permittivity is a mean over directions, and the single index and the reflectance follow from the mean electronic permittivity. The principal indices are listed lowest first, and the birefringence is their spread.", "Tensors have x along a and y in the plane of a and b, and a Born tensor is that of the atom at its site's listed position, with a row for each direction of the field. An element's sites are numbered in the structure's order.", "The structure's stability wasn't tested in HSE06.", "The remaining notes are on the crystal's structure and ground state.", "In our tests on oxides, the gap in r²SCAN with a U missed measured ones by 0.5 eV on average, and was about as often too wide as too narrow.", "r²SCAN+U can choose the wrong magnetic order, or give one to a crystal that really has none.", "With a U, an order of the d orbitals can distort a crystal far more than it really does."], "caution": "The crystal's structure or ground state is in some doubt; see the notes after the results.", "structure": {"cell": {"a": 5.465, "b": 5.482, "c": 5.528, "alpha": 61.04, "beta": 61.32, "gamma": 62.14}, "sites": [["La", "2i", 0.2471, 0.254, 0.2508], ["Fe", "1a", 0, 0, 0], ["Ge", "1h", 0.5, 0.5, 0.5], ["O", "2i", 0.1965, 0.3205, 0.7311], ["O", "2i", 0.2572, 0.8053, 0.6619], ["O", "2i", 0.3405, 0.7145, 0.1913]], "relaxed_in": "r²SCAN+U (U = 2.5 eV on Fe)", "starting_structure": "a calculated one from the Alexandria database"}, "values": {"electronic_permittivity": 4.46, "refractive_index": 2.11, "principal_refractive_indices": [2.088, 2.112, 2.138], "birefringence": 0.051, "reflectance_below_the_gap": 0.128, "electronic_polarisability_Å3_per_formula_unit": 15.5, "electronic_permittivity_tensor": [[4.42, -0.01, -0.08], [-0.01, 4.46, -0.05], [-0.08, -0.05, 4.51]], "born_charges_e": [{"site": "La", "mean": 4.25, "tensor": [[4.14, -0.05, -0.18], [-0.05, 4.26, -0.14], [-0.21, -0.08, 4.36]]}, {"site": "Fe", "mean": 2.27, "tensor": [[2.11, 0.01, -0.25], [0.03, 2.33, -0.28], [-0.3, -0.22, 2.37]]}, {"site": "Ge", "mean": 4.14, "tensor": [[4.15, 0.03, -0.11], [-0.02, 4.11, 0.18], [0.06, -0.12, 4.15]]}, {"site": "O1", "mean": -2.5, "tensor": [[-2.62, -0.07, 0.37], [-0.06, -2.44, 0.1], [0.32, 0.1, -2.43]]}, {"site": "O2", "mean": -2.48, "tensor": [[-2.18, -0.01, 0.05], [0.03, -2.83, -0.01], [0.07, 0, -2.44]]}, {"site": "O3", "mean": -2.47, "tensor": [[-2.46, 0.12, -0.06], [0.07, -2.2, 0.11], [-0.05, 0.16, -2.75]]}]}, "ground_state": {"method": "r²SCAN+U", "program": "dft", "energy_above_hull_meV_per_atom": 8, "magnetic_order": "antiferromagnetic"}, "notes_on_the_results": {"notes": ["The remaining notes are on the crystal's structure and ground state.", "The crystal's relaxation began in space group R-3 with 10 atoms in the primitive cell, and didn't keep that symmetry.", "The lowest calculated mixture of competing phases rests on the fitted energy of Fe, with which that metal's compounds are usually off by 0.1 eV for each of its atoms, and seldom by over 0.3. Alloys and other metal-rich compounds of Fe are left out in r²SCAN+U, and one of them might lower the mixture."]}, "run_times": {"this_property": ["HSE06 single point (20 atoms, 24 k-points, spin-polarised): 4.7 min on 16 vCPUs (AMD EPYC).", "HSE06 DFPT permittivity and Born charges with their ground state (20 atoms, 24 k-points, further k-points of its own for the field's response, spin-polarised): 5.3 min on 32 vCPUs (Intel Xeon).", "Together these used 4.1 vCPU-hours."]}}